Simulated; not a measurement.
{"series": "On CoCl₂(10-14) with one added CoCl₂ unit, one Co atom takes 1 of an anionic ligand in exchange for the surface's halide", "what_changes": "the ligand", "about": "These values are gathered from the members' own records, and the series may have further members that aren't given here. A pair of members is compared in the methods that have both. The methods disagree on it if two put it in opposite orders, each by more than any stated margin, and it's otherwise too close to tell if one is within that margin. Signs are counted likewise. A percentage is null where the mean size is within the margin. Agreement between methods doesn't show that they're right.", "quantities": [{"quantity": "the energy to take up the last ligand from its acid, in eV", "methods_and_checks": ["A model of a step in thermal atomic layer etching. Materials and reagents are varied systematically, so this pair needn't be a known or workable etch. Each value is the energy of its equation's right side less the left, so a large positive one is a very unfavourable step. What isn't in square brackets is a gas. Each gas is the one written molecule, though some would condense or form dimers, as those of Al and Ga do strongly. Plane-wave PAW DFT, with no zero-point terms. Learned potentials proposed the structures, r²SCAN+rVV10 converged them, and any other method is a single point on those. RPBE has no dispersion term, so can put a state that dispersion binds, as it does a large adsorbed molecule, far too high. This sort missed our check against the temperatures at which chlorosilanes and TiCl₄ begin to etch fluoride powders, which tests only an order. Over 17 cases, the energy of an atom's whole removal from one flat face in r²SCAN+rVV10 put 28 of 38 like pairs (74%) in the measured order, where the mark was 75% and chance gives 50%. Those cases rest on seven slabs, and no other ligand or sort of surface was tested. With two or more ligands on the atom, one search alone can miss a far lower form. "], "members": [{"member": "Br", "note": "[surface] + HBr → [Co with 1 Br] + HCl. It starts from a rebuilt surface, 0.15 eV below the prepared one in r²SCAN+rVV10, in which the Co atom has moved 2.9 Å and has 4 Cl as neighbours. HSE06-D3(BJ) and rev-vdW-DF2 are less sure here.", "r²SCAN+rVV10": -0.17, "HSE06-D3(BJ)": -0.22, "rev-vdW-DF2": -0.19, "RPBE": -0.14, "ωB97M-V": -0.16}, {"member": "CH₃", "note": "[surface] + CH₄ → [Co with 1 CH₃] + HCl. It starts from a rebuilt surface, 0.15 eV below the prepared one in r²SCAN+rVV10, in which the Co atom has moved 2.9 Å and has 4 Cl as neighbours. In r²SCAN+rVV10 another spin of the surface lies within 0.3 eV, which the other methods didn't calculate and may prefer. With 1 CH₃, the Co atom has moved 2.9 Å from its place in the rebuilt surface. HSE06-D3(BJ), RPBE and rev-vdW-DF2 are less sure here.", "r²SCAN+rVV10": 1.96, "HSE06-D3(BJ)": 1.79, "rev-vdW-DF2": 1.93, "RPBE": 1.72}, {"member": "C₂H₅", "note": "[surface] + C₂H₆ → [Co with 1 C₂H₅] + HCl. It starts from a rebuilt surface, 0.15 eV below the prepared one in r²SCAN+rVV10, in which the Co atom has moved 2.9 Å and has 4 Cl as neighbours. In r²SCAN+rVV10 another spin of the surface lies within 0.3 eV, which the other methods didn't calculate and may prefer. With 1 C₂H₅, the Co atom has moved 2.7 Å from its place in the rebuilt surface. HSE06-D3(BJ), RPBE and rev-vdW-DF2 are less sure here.", "r²SCAN+rVV10": 1.77, "HSE06-D3(BJ)": 2.38, "rev-vdW-DF2": 1.13, "RPBE": 1.42}, {"member": "H", "note": "[surface] + H₂ → [Co with 1 H] + HCl. It starts from a rebuilt surface, 0.15 eV below the prepared one in r²SCAN+rVV10, in which the Co atom has moved 2.9 Å and has 4 Cl as neighbours. With 1 H, the Co atom has moved 3.8 Å from its place in the rebuilt surface. HSE06-D3(BJ) and rev-vdW-DF2 are less sure here. Its own record lists a doubt.", "r²SCAN+rVV10": 1.32, "HSE06-D3(BJ)": 1.38, "rev-vdW-DF2": 1.03, "RPBE": 0.88, "ωB97M-V": 1.44}, {"member": "HCOO", "note": "[surface] + HCOOH → [Co with 1 HCOO] + HCl. It starts from a rebuilt surface, 0.15 eV below the prepared one in r²SCAN+rVV10, in which the Co atom has moved 2.9 Å and has 4 Cl as neighbours. With 1 HCOO, the Co atom has moved 3.4 Å from its place in the rebuilt surface. HSE06-D3(BJ), RPBE and rev-vdW-DF2 are less sure here.", "r²SCAN+rVV10": -0.05, "HSE06-D3(BJ)": -0.12, "rev-vdW-DF2": 0.06, "RPBE": 0.14}, {"member": "I", "note": "[surface] + HI → [Co with 1 I] + HCl. It starts from a rebuilt surface, 0.15 eV below the prepared one in r²SCAN+rVV10, in which the Co atom has moved 2.9 Å and has 4 Cl as neighbours. HSE06-D3(BJ) and rev-vdW-DF2 are less sure here.", "r²SCAN+rVV10": -0.21, "HSE06-D3(BJ)": -0.32, "rev-vdW-DF2": -0.31, "RPBE": -0.17, "ωB97M-V": -0.18}, {"member": "Me₂amd", "note": "[surface] + H(Me₂amd) → [Co with 1 Me₂amd] + HCl. It starts from a rebuilt surface, 0.15 eV below the prepared one in r²SCAN+rVV10, in which the Co atom has moved 2.9 Å and has 4 Cl as neighbours. In r²SCAN+rVV10 another spin of the surface lies within 0.3 eV, which the other methods didn't calculate and may prefer. With 1 Me₂amd, the Co atom has moved 3.9 Å from its place in the rebuilt surface. Me₂amd is N,N'-dimethylacetamidinate. HSE06-D3(BJ) and rev-vdW-DF2 are less sure here.", "r²SCAN+rVV10": -0.35, "HSE06-D3(BJ)": -0.34, "rev-vdW-DF2": -0.4, "RPBE": 0.3, "ωB97M-V": -0.49}, {"member": "NMe₂", "note": "[surface] + HNMe₂ → [Co with 1 NMe₂] + HCl. It starts from a rebuilt surface, 0.15 eV below the prepared one in r²SCAN+rVV10, in which the Co atom has moved 2.9 Å and has 4 Cl as neighbours. With 1 NMe₂, the Co atom has moved 3.6 Å from its place in the rebuilt surface. NMe₂ is dimethylamide. HSE06-D3(BJ) and rev-vdW-DF2 are less sure here.", "r²SCAN+rVV10": 0.33, "HSE06-D3(BJ)": 0.45, "rev-vdW-DF2": 0.22, "RPBE": 0.62}, {"member": "OCH₃", "note": "[surface] + CH₃OH → [Co with 1 OCH₃] + HCl. It starts from a rebuilt surface, 0.15 eV below the prepared one in r²SCAN+rVV10, in which the Co atom has moved 2.9 Å and has 4 Cl as neighbours. HSE06-D3(BJ), RPBE and rev-vdW-DF2 are less sure here.", "r²SCAN+rVV10": 0.31, "HSE06-D3(BJ)": 0.38, "rev-vdW-DF2": 0.39, "RPBE": 0.62}, {"member": "acac", "note": "[surface] + Hacac → [Co with 1 acac] + HCl. It starts from a rebuilt surface, 0.15 eV below the prepared one in r²SCAN+rVV10, in which the Co atom has moved 2.9 Å and has 4 Cl as neighbours. acac is acetylacetonate. HSE06-D3(BJ) and rev-vdW-DF2 are less sure here.", "r²SCAN+rVV10": -0.63, "HSE06-D3(BJ)": -0.66, "rev-vdW-DF2": -0.37, "RPBE": -0.03, "ωB97M-V": -0.85}, {"member": "hfac", "note": "[surface] + Hhfac → [Co with 1 hfac] + HCl. It starts from a rebuilt surface, 0.15 eV below the prepared one in r²SCAN+rVV10, in which the Co atom has moved 2.9 Å and has 4 Cl as neighbours. hfac is hexafluoroacetylacetonate. HSE06-D3(BJ) and rev-vdW-DF2 are less sure here.", "r²SCAN+rVV10": -0.57, "HSE06-D3(BJ)": -0.51, "rev-vdW-DF2": -0.28, "RPBE": 0.22, "ωB97M-V": -0.73}], "agreement": {"margin": 0.03, "all methods but RPBE": {"on_each_member's_sign": {"agree": 10, "disagree": 1}, "on_each_pair's_order": {"agree": 48, "disagree": 3, "too_close_to_tell": 4}}, "all methods": {"on_each_member's_sign": {"agree": 7, "disagree": 3, "too_close_to_tell": 1}, "on_each_pair's_order": {"agree": 42, "disagree": 11, "too_close_to_tell": 2}}, "HSE06-D3(BJ) against r²SCAN+rVV10": {"on_each_member's_sign": {"agree": 11, "disagree": 0}, "on_each_pair's_order": {"agree": 52, "disagree": 1, "too_close_to_tell": 2}, "mean_difference": 0.0455, "mean_absolute_difference_as_percent_of_the_mean_size": 17.7, "mean_absolute_difference_in_changes_between_members_as_percent_of_their_mean_size": 19.2}, "rev-vdW-DF2 against r²SCAN+rVV10": {"on_each_member's_sign": {"agree": 10, "disagree": 1}, "on_each_pair's_order": {"agree": 51, "disagree": 1, "too_close_to_tell": 3}, "mean_difference": -0.0455, "mean_absolute_difference_as_percent_of_the_mean_size": 25.8, "mean_absolute_difference_in_changes_between_members_as_percent_of_their_mean_size": 27.4}, "ωB97M-V against r²SCAN+rVV10": {"on_each_member's_sign": {"agree": 6, "disagree": 0}, "on_each_pair's_order": {"agree": 14, "disagree": 0, "too_close_to_tell": 1}, "mean_difference": -0.06, "mean_absolute_difference_as_percent_of_the_mean_size": 20.9, "mean_absolute_difference_in_changes_between_members_as_percent_of_their_mean_size": 21.8}, "RPBE against r²SCAN+rVV10": {"on_each_member's_sign": {"agree": 7, "disagree": 3, "too_close_to_tell": 1}, "on_each_pair's_order": {"agree": 45, "disagree": 8, "too_close_to_tell": 2}, "mean_difference": 0.17, "mean_absolute_difference_as_percent_of_the_mean_size": 51.2, "mean_absolute_difference_in_changes_between_members_as_percent_of_their_mean_size": 46.7}}}, {"quantity": "the energy for the atom to leave with its ligands, in eV", "methods_and_checks": ["A model of a step in thermal atomic layer etching. Materials and reagents are varied systematically, so this pair needn't be a known or workable etch. Each value is the energy of its equation's right side less the left, so a large positive one is a very unfavourable step. What isn't in square brackets is a gas. Each gas is the one written molecule, though some would condense or form dimers, as those of Al and Ga do strongly. Plane-wave PAW DFT, with no zero-point terms. Learned potentials proposed the structures, r²SCAN+rVV10 converged them, and any other method is a single point on those. RPBE has no dispersion term, so can put a state that dispersion binds, as it does a large adsorbed molecule, far too high. This sort missed our check against the temperatures at which chlorosilanes and TiCl₄ begin to etch fluoride powders, which tests only an order. Over 17 cases, the energy of an atom's whole removal from one flat face in r²SCAN+rVV10 put 28 of 38 like pairs (74%) in the measured order, where the mark was 75% and chance gives 50%. Those cases rest on seven slabs, and no other ligand or sort of surface was tested. With two or more ligands on the atom, one search alone can miss a far lower form. "], "members": [{"member": "Br", "note": "[Co with 1 Br] → [vacancy] + CoClBr. It starts from a rebuilt surface, 0.15 eV below the prepared one in r²SCAN+rVV10, in which the Co atom has moved 2.9 Å and has 4 Cl as neighbours. HSE06-D3(BJ) and rev-vdW-DF2 are less sure here.", "r²SCAN+rVV10": 1.59, "HSE06-D3(BJ)": 1.45, "rev-vdW-DF2": 1.5, "RPBE": 0.37, "ωB97M-V": 1.37}, {"member": "CH₃", "note": "[Co with 1 CH₃] → [vacancy] + CoCl(CH₃). It starts from a rebuilt surface, 0.15 eV below the prepared one in r²SCAN+rVV10, in which the Co atom has moved 2.9 Å and has 4 Cl as neighbours. In r²SCAN+rVV10 another spin of the surface lies within 0.3 eV, which the other methods didn't calculate and may prefer. With 1 CH₃, the Co atom has moved 2.9 Å from its place in the rebuilt surface. HSE06-D3(BJ), RPBE and rev-vdW-DF2 are less sure here.", "r²SCAN+rVV10": 1.56, "HSE06-D3(BJ)": 1.5, "rev-vdW-DF2": 1.4, "RPBE": 0.51}, {"member": "C₂H₅", "note": "[Co with 1 C₂H₅] → [vacancy] + CoCl(C₂H₅). It starts from a rebuilt surface, 0.15 eV below the prepared one in r²SCAN+rVV10, in which the Co atom has moved 2.9 Å and has 4 Cl as neighbours. In r²SCAN+rVV10 another spin of the surface lies within 0.3 eV, which the other methods didn't calculate and may prefer. With 1 C₂H₅, the Co atom has moved 2.7 Å from its place in the rebuilt surface. In r²SCAN+rVV10 another spin of CoCl(C₂H₅) lies within 0.3 eV, which the other methods didn't calculate and may prefer. The Co ion's spin changes, on which methods differ much. HSE06-D3(BJ), RPBE and rev-vdW-DF2 are less sure here.", "r²SCAN+rVV10": 1.74, "HSE06-D3(BJ)": 0.98, "rev-vdW-DF2": 2.17, "RPBE": 0.83}, {"member": "H", "note": "[Co with 1 H] → [vacancy] + CoHCl. It starts from a rebuilt surface, 0.15 eV below the prepared one in r²SCAN+rVV10, in which the Co atom has moved 2.9 Å and has 4 Cl as neighbours. With 1 H, the Co atom has moved 3.8 Å from its place in the rebuilt surface. HSE06-D3(BJ) and rev-vdW-DF2 are less sure here. Its own record lists a doubt.", "r²SCAN+rVV10": 1.95, "HSE06-D3(BJ)": 1.58, "rev-vdW-DF2": 2.11, "RPBE": 1.08, "ωB97M-V": 1.47}, {"member": "HCOO", "note": "[Co with 1 HCOO] → [vacancy] + CoCl(HCOO). It starts from a rebuilt surface, 0.15 eV below the prepared one in r²SCAN+rVV10, in which the Co atom has moved 2.9 Å and has 4 Cl as neighbours. With 1 HCOO, the Co atom has moved 3.4 Å from its place in the rebuilt surface. HSE06-D3(BJ), RPBE and rev-vdW-DF2 are less sure here.", "r²SCAN+rVV10": 1.82, "HSE06-D3(BJ)": 1.75, "rev-vdW-DF2": 1.71, "RPBE": 0.63}, {"member": "I", "note": "[Co with 1 I] → [vacancy] + CoClI. It starts from a rebuilt surface, 0.15 eV below the prepared one in r²SCAN+rVV10, in which the Co atom has moved 2.9 Å and has 4 Cl as neighbours. HSE06-D3(BJ) and rev-vdW-DF2 are less sure here.", "r²SCAN+rVV10": 1.59, "HSE06-D3(BJ)": 1.5, "rev-vdW-DF2": 1.55, "RPBE": 0.33, "ωB97M-V": 1.36}, {"member": "Me₂amd", "note": "[Co with 1 Me₂amd] → [vacancy] + CoCl(Me₂amd). It starts from a rebuilt surface, 0.15 eV below the prepared one in r²SCAN+rVV10, in which the Co atom has moved 2.9 Å and has 4 Cl as neighbours. In r²SCAN+rVV10 another spin of the surface lies within 0.3 eV, which the other methods didn't calculate and may prefer. With 1 Me₂amd, the Co atom has moved 3.9 Å from its place in the rebuilt surface. HSE06-D3(BJ) and rev-vdW-DF2 are less sure here.", "r²SCAN+rVV10": 2.0, "HSE06-D3(BJ)": 1.84, "rev-vdW-DF2": 1.92, "RPBE": 0.3, "ωB97M-V": 1.95}, {"member": "NMe₂", "note": "[Co with 1 NMe₂] → [vacancy] + CoCl(NMe₂). It starts from a rebuilt surface, 0.15 eV below the prepared one in r²SCAN+rVV10, in which the Co atom has moved 2.9 Å and has 4 Cl as neighbours. With 1 NMe₂, the Co atom has moved 3.6 Å from its place in the rebuilt surface. HSE06-D3(BJ) and rev-vdW-DF2 are less sure here.", "r²SCAN+rVV10": 2.07, "HSE06-D3(BJ)": 1.94, "rev-vdW-DF2": 1.94, "RPBE": 0.55}, {"member": "OCH₃", "note": "[Co with 1 OCH₃] → [vacancy] + CoCl(OCH₃). It starts from a rebuilt surface, 0.15 eV below the prepared one in r²SCAN+rVV10, in which the Co atom has moved 2.9 Å and has 4 Cl as neighbours. HSE06-D3(BJ), RPBE and rev-vdW-DF2 are less sure here.", "r²SCAN+rVV10": 1.87, "HSE06-D3(BJ)": 1.76, "rev-vdW-DF2": 1.55, "RPBE": 0.35}, {"member": "acac", "note": "[Co with 1 acac] → [vacancy] + CoCl(acac). It starts from a rebuilt surface, 0.15 eV below the prepared one in r²SCAN+rVV10, in which the Co atom has moved 2.9 Å and has 4 Cl as neighbours. HSE06-D3(BJ) and rev-vdW-DF2 are less sure here.", "r²SCAN+rVV10": 1.8, "HSE06-D3(BJ)": 1.73, "rev-vdW-DF2": 1.5, "RPBE": 0.24, "ωB97M-V": 1.83}, {"member": "hfac", "note": "[Co with 1 hfac] → [vacancy] + CoCl(hfac). It starts from a rebuilt surface, 0.15 eV below the prepared one in r²SCAN+rVV10, in which the Co atom has moved 2.9 Å and has 4 Cl as neighbours. HSE06-D3(BJ) and rev-vdW-DF2 are less sure here.", "r²SCAN+rVV10": 1.76, "HSE06-D3(BJ)": 1.62, "rev-vdW-DF2": 1.42, "RPBE": 0.03, "ωB97M-V": 1.77}], "agreement": {"margin": 0.03, "all methods but RPBE": {"on_each_member's_sign": {"agree": 11, "disagree": 0}, "on_each_pair's_order": {"agree": 26, "disagree": 21, "too_close_to_tell": 8}}, "all methods": {"on_each_member's_sign": {"agree": 10, "disagree": 0, "too_close_to_tell": 1}, "on_each_pair's_order": {"agree": 17, "disagree": 32, "too_close_to_tell": 6}}, "HSE06-D3(BJ) against r²SCAN+rVV10": {"on_each_member's_sign": {"agree": 11, "disagree": 0}, "on_each_pair's_order": {"agree": 41, "disagree": 7, "too_close_to_tell": 7}, "mean_difference": -0.191, "mean_absolute_difference_as_percent_of_the_mean_size": 10.6, "mean_absolute_difference_in_changes_between_members_as_percent_of_their_mean_size": 91.2}, "rev-vdW-DF2 against r²SCAN+rVV10": {"on_each_member's_sign": {"agree": 11, "disagree": 0}, "on_each_pair's_order": {"agree": 34, "disagree": 12, "too_close_to_tell": 9}, "mean_difference": -0.0891, "mean_absolute_difference_as_percent_of_the_mean_size": 10.9, "mean_absolute_difference_in_changes_between_members_as_percent_of_their_mean_size": 120.8}, "ωB97M-V against r²SCAN+rVV10": {"on_each_member's_sign": {"agree": 6, "disagree": 0}, "on_each_pair's_order": {"agree": 12, "disagree": 2, "too_close_to_tell": 1}, "mean_difference": -0.157, "mean_absolute_difference_as_percent_of_the_mean_size": 9.5, "mean_absolute_difference_in_changes_between_members_as_percent_of_their_mean_size": 108.5}, "RPBE against r²SCAN+rVV10": {"on_each_member's_sign": {"agree": 10, "disagree": 0, "too_close_to_tell": 1}, "on_each_pair's_order": {"agree": 27, "disagree": 20, "too_close_to_tell": 8}, "mean_difference": -1.32, "mean_absolute_difference_as_percent_of_the_mean_size": 73.6, "mean_absolute_difference_in_changes_between_members_as_percent_of_their_mean_size": 178.0}}}, {"quantity": "the energy of the whole removal from this site, in eV", "methods_and_checks": ["A model of a step in thermal atomic layer etching. Materials and reagents are varied systematically, so this pair needn't be a known or workable etch. Each value is the energy of its equation's right side less the left, so a large positive one is a very unfavourable step. What isn't in square brackets is a gas. Each gas is the one written molecule, though some would condense or form dimers, as those of Al and Ga do strongly. Plane-wave PAW DFT, with no zero-point terms. Learned potentials proposed the structures, r²SCAN+rVV10 converged them, and any other method is a single point on those. RPBE has no dispersion term, so can put a state that dispersion binds, as it does a large adsorbed molecule, far too high. This sort missed our check against the temperatures at which chlorosilanes and TiCl₄ begin to etch fluoride powders, which tests only an order. Over 17 cases, the energy of an atom's whole removal from one flat face in r²SCAN+rVV10 put 28 of 38 like pairs (74%) in the measured order, where the mark was 75% and chance gives 50%. Those cases rest on seven slabs, and no other ligand or sort of surface was tested. With two or more ligands on the atom, one search alone can miss a far lower form. "], "members": [{"member": "Br", "note": "[surface] + HBr → [vacancy] + CoClBr + HCl. It starts from a rebuilt surface, 0.15 eV below the prepared one in r²SCAN+rVV10, in which the Co atom has moved 2.9 Å and has 4 Cl as neighbours. HSE06-D3(BJ) and rev-vdW-DF2 are less sure here.", "r²SCAN+rVV10": 1.43, "HSE06-D3(BJ)": 1.24, "rev-vdW-DF2": 1.31, "RPBE": 0.23, "ωB97M-V": 1.2}, {"member": "CH₃", "note": "[surface] + CH₄ → [vacancy] + CoCl(CH₃) + HCl. It starts from a rebuilt surface, 0.15 eV below the prepared one in r²SCAN+rVV10, in which the Co atom has moved 2.9 Å and has 4 Cl as neighbours. HSE06-D3(BJ), RPBE and rev-vdW-DF2 are less sure here.", "r²SCAN+rVV10": 3.51, "HSE06-D3(BJ)": 3.3, "rev-vdW-DF2": 3.33, "RPBE": 2.23, "ωB97M-V": 3.26}, {"member": "C₂H₅", "note": "[surface] + C₂H₆ → [vacancy] + CoCl(C₂H₅) + HCl. It starts from a rebuilt surface, 0.15 eV below the prepared one in r²SCAN+rVV10, in which the Co atom has moved 2.9 Å and has 4 Cl as neighbours. In r²SCAN+rVV10 another spin of CoCl(C₂H₅) lies within 0.3 eV, which the other methods didn't calculate and may prefer. HSE06-D3(BJ), RPBE and rev-vdW-DF2 are less sure here.", "r²SCAN+rVV10": 3.51, "HSE06-D3(BJ)": 3.36, "rev-vdW-DF2": 3.3, "RPBE": 2.24, "ωB97M-V": 3.35}, {"member": "H", "note": "[surface] + H₂ → [vacancy] + CoHCl + HCl. It starts from a rebuilt surface, 0.15 eV below the prepared one in r²SCAN+rVV10, in which the Co atom has moved 2.9 Å and has 4 Cl as neighbours. HSE06-D3(BJ) and rev-vdW-DF2 are less sure here. Its own record lists a doubt.", "r²SCAN+rVV10": 3.27, "HSE06-D3(BJ)": 2.96, "rev-vdW-DF2": 3.14, "RPBE": 1.96, "ωB97M-V": 2.9}, {"member": "HCOO", "note": "[surface] + HCOOH → [vacancy] + CoCl(HCOO) + HCl. It starts from a rebuilt surface, 0.15 eV below the prepared one in r²SCAN+rVV10, in which the Co atom has moved 2.9 Å and has 4 Cl as neighbours. HSE06-D3(BJ), RPBE and rev-vdW-DF2 are less sure here.", "r²SCAN+rVV10": 1.77, "HSE06-D3(BJ)": 1.63, "rev-vdW-DF2": 1.77, "RPBE": 0.77, "ωB97M-V": 1.51}, {"member": "I", "note": "[surface] + HI → [vacancy] + CoClI + HCl. It starts from a rebuilt surface, 0.15 eV below the prepared one in r²SCAN+rVV10, in which the Co atom has moved 2.9 Å and has 4 Cl as neighbours. HSE06-D3(BJ) and rev-vdW-DF2 are less sure here.", "r²SCAN+rVV10": 1.38, "HSE06-D3(BJ)": 1.18, "rev-vdW-DF2": 1.24, "RPBE": 0.16, "ωB97M-V": 1.18}, {"member": "Me₂amd", "note": "[surface] + H(Me₂amd) → [vacancy] + CoCl(Me₂amd) + HCl. It starts from a rebuilt surface, 0.15 eV below the prepared one in r²SCAN+rVV10, in which the Co atom has moved 2.9 Å and has 4 Cl as neighbours. HSE06-D3(BJ) and rev-vdW-DF2 are less sure here.", "r²SCAN+rVV10": 1.65, "HSE06-D3(BJ)": 1.5, "rev-vdW-DF2": 1.52, "RPBE": 0.6, "ωB97M-V": 1.45}, {"member": "NMe₂", "note": "[surface] + HNMe₂ → [vacancy] + CoCl(NMe₂) + HCl. It starts from a rebuilt surface, 0.15 eV below the prepared one in r²SCAN+rVV10, in which the Co atom has moved 2.9 Å and has 4 Cl as neighbours. HSE06-D3(BJ) and rev-vdW-DF2 are less sure here.", "r²SCAN+rVV10": 2.4, "HSE06-D3(BJ)": 2.39, "rev-vdW-DF2": 2.15, "RPBE": 1.18, "ωB97M-V": 2.42}, {"member": "OCH₃", "note": "[surface] + CH₃OH → [vacancy] + CoCl(OCH₃) + HCl. It starts from a rebuilt surface, 0.15 eV below the prepared one in r²SCAN+rVV10, in which the Co atom has moved 2.9 Å and has 4 Cl as neighbours. HSE06-D3(BJ), RPBE and rev-vdW-DF2 are less sure here.", "r²SCAN+rVV10": 2.19, "HSE06-D3(BJ)": 2.14, "rev-vdW-DF2": 1.95, "RPBE": 0.97, "ωB97M-V": 2.08}, {"member": "acac", "note": "[surface] + Hacac → [vacancy] + CoCl(acac) + HCl. It starts from a rebuilt surface, 0.15 eV below the prepared one in r²SCAN+rVV10, in which the Co atom has moved 2.9 Å and has 4 Cl as neighbours. HSE06-D3(BJ) and rev-vdW-DF2 are less sure here.", "r²SCAN+rVV10": 1.17, "HSE06-D3(BJ)": 1.07, "rev-vdW-DF2": 1.13, "RPBE": 0.22, "ωB97M-V": 0.98}, {"member": "hfac", "note": "[surface] + Hhfac → [vacancy] + CoCl(hfac) + HCl. It starts from a rebuilt surface, 0.15 eV below the prepared one in r²SCAN+rVV10, in which the Co atom has moved 2.9 Å and has 4 Cl as neighbours. HSE06-D3(BJ) and rev-vdW-DF2 are less sure here.", "r²SCAN+rVV10": 1.19, "HSE06-D3(BJ)": 1.11, "rev-vdW-DF2": 1.15, "RPBE": 0.24, "ωB97M-V": 1.05}], "agreement": {"margin": 0.03, "all methods but RPBE": {"on_each_member's_sign": {"agree": 11, "disagree": 0}, "on_each_pair's_order": {"agree": 52, "disagree": 0, "too_close_to_tell": 3}}, "all methods": {"on_each_member's_sign": {"agree": 11, "disagree": 0}, "on_each_pair's_order": {"agree": 48, "disagree": 2, "too_close_to_tell": 5}}, "HSE06-D3(BJ) against r²SCAN+rVV10": {"on_each_member's_sign": {"agree": 11, "disagree": 0}, "on_each_pair's_order": {"agree": 53, "disagree": 0, "too_close_to_tell": 2}, "mean_difference": -0.145, "mean_absolute_difference_as_percent_of_the_mean_size": 6.8, "mean_absolute_difference_in_changes_between_members_as_percent_of_their_mean_size": 9.2}, "rev-vdW-DF2 against r²SCAN+rVV10": {"on_each_member's_sign": {"agree": 11, "disagree": 0}, "on_each_pair's_order": {"agree": 53, "disagree": 0, "too_close_to_tell": 2}, "mean_difference": -0.135, "mean_absolute_difference_as_percent_of_the_mean_size": 6.3, "mean_absolute_difference_in_changes_between_members_as_percent_of_their_mean_size": 9.2}, "ωB97M-V against r²SCAN+rVV10": {"on_each_member's_sign": {"agree": 11, "disagree": 0}, "on_each_pair's_order": {"agree": 52, "disagree": 0, "too_close_to_tell": 3}, "mean_difference": -0.19, "mean_absolute_difference_as_percent_of_the_mean_size": 9.1, "mean_absolute_difference_in_changes_between_members_as_percent_of_their_mean_size": 10.4}, "RPBE against r²SCAN+rVV10": {"on_each_member's_sign": {"agree": 11, "disagree": 0}, "on_each_pair's_order": {"agree": 49, "disagree": 2, "too_close_to_tell": 4}, "mean_difference": -1.15, "mean_absolute_difference_as_percent_of_the_mean_size": 54.0, "mean_absolute_difference_in_changes_between_members_as_percent_of_their_mean_size": 14.7}}}, {"quantity": "the energy of the whole removal from the bulk crystal, in eV", "methods_and_checks": ["A model of a step in thermal atomic layer etching. Materials and reagents are varied systematically, so this pair needn't be a known or workable etch. Each value is the energy of its equation's right side less the left, so a large positive one is a very unfavourable step. What isn't in square brackets is a gas. Each gas is the one written molecule, though some would condense or form dimers, as those of Al and Ga do strongly. Plane-wave PAW DFT, with no zero-point terms. Learned potentials proposed the structures, r²SCAN+rVV10 converged them, and any other method is a single point on those. RPBE has no dispersion term, so can put a state that dispersion binds, as it does a large adsorbed molecule, far too high. This sort missed our check against the temperatures at which chlorosilanes and TiCl₄ begin to etch fluoride powders, which tests only an order. Over 17 cases, the energy of an atom's whole removal from one flat face in r²SCAN+rVV10 put 28 of 38 like pairs (74%) in the measured order, where the mark was 75% and chance gives 50%. Those cases rest on seven slabs, and no other ligand or sort of surface was tested. With two or more ligands on the atom, one search alone can miss a far lower form. "], "members": [{"member": "Br", "note": "[Co's share of the crystal] + HBr → CoClBr + HCl.", "r²SCAN+rVV10": 2.17, "HSE06-D3(BJ)": 2.21, "rev-vdW-DF2": 1.76, "RPBE": 0.63, "ωB97M-V": 2.25}, {"member": "CH₃", "note": "[Co's share of the crystal] + CH₄ → CoCl(CH₃) + HCl.", "r²SCAN+rVV10": 4.26, "HSE06-D3(BJ)": 4.27, "rev-vdW-DF2": 3.78, "RPBE": 2.63, "ωB97M-V": 4.3}, {"member": "C₂H₅", "note": "[Co's share of the crystal] + C₂H₆ → CoCl(C₂H₅) + HCl. In r²SCAN+rVV10 another spin of CoCl(C₂H₅) lies within 0.3 eV, which the other methods didn't calculate and may prefer.", "r²SCAN+rVV10": 4.25, "HSE06-D3(BJ)": 4.33, "rev-vdW-DF2": 3.75, "RPBE": 2.64, "ωB97M-V": 4.4}, {"member": "H", "note": "[Co's share of the crystal] + H₂ → CoHCl + HCl. Its own record lists a doubt.", "r²SCAN+rVV10": 4.02, "HSE06-D3(BJ)": 3.93, "rev-vdW-DF2": 3.59, "RPBE": 2.36, "ωB97M-V": 3.95}, {"member": "HCOO", "note": "[Co's share of the crystal] + HCOOH → CoCl(HCOO) + HCl.", "r²SCAN+rVV10": 2.52, "HSE06-D3(BJ)": 2.6, "rev-vdW-DF2": 2.22, "RPBE": 1.17, "ωB97M-V": 2.55}, {"member": "I", "note": "[Co's share of the crystal] + HI → CoClI + HCl.", "r²SCAN+rVV10": 2.12, "HSE06-D3(BJ)": 2.15, "rev-vdW-DF2": 1.69, "RPBE": 0.56, "ωB97M-V": 2.22}, {"member": "Me₂amd", "note": "[Co's share of the crystal] + H(Me₂amd) → CoCl(Me₂amd) + HCl.", "r²SCAN+rVV10": 2.39, "HSE06-D3(BJ)": 2.47, "rev-vdW-DF2": 1.96, "RPBE": 1.0, "ωB97M-V": 2.5}, {"member": "NMe₂", "note": "[Co's share of the crystal] + HNMe₂ → CoCl(NMe₂) + HCl.", "r²SCAN+rVV10": 3.14, "HSE06-D3(BJ)": 3.36, "rev-vdW-DF2": 2.6, "RPBE": 1.58, "ωB97M-V": 3.46}, {"member": "OCH₃", "note": "[Co's share of the crystal] + CH₃OH → CoCl(OCH₃) + HCl.", "r²SCAN+rVV10": 2.93, "HSE06-D3(BJ)": 3.11, "rev-vdW-DF2": 2.39, "RPBE": 1.37, "ωB97M-V": 3.13}, {"member": "acac", "note": "[Co's share of the crystal] + Hacac → CoCl(acac) + HCl.", "r²SCAN+rVV10": 1.91, "HSE06-D3(BJ)": 2.04, "rev-vdW-DF2": 1.58, "RPBE": 0.62, "ωB97M-V": 2.03}, {"member": "hfac", "note": "[Co's share of the crystal] + Hhfac → CoCl(hfac) + HCl.", "r²SCAN+rVV10": 1.93, "HSE06-D3(BJ)": 2.08, "rev-vdW-DF2": 1.59, "RPBE": 0.64, "ωB97M-V": 2.09}], "agreement": {"margin": 0.03, "all methods but RPBE": {"on_each_member's_sign": {"agree": 11, "disagree": 0}, "on_each_pair's_order": {"agree": 52, "disagree": 0, "too_close_to_tell": 3}}, "all methods": {"on_each_member's_sign": {"agree": 11, "disagree": 0}, "on_each_pair's_order": {"agree": 48, "disagree": 2, "too_close_to_tell": 5}}, "HSE06-D3(BJ) against r²SCAN+rVV10": {"on_each_member's_sign": {"agree": 11, "disagree": 0}, "on_each_pair's_order": {"agree": 53, "disagree": 0, "too_close_to_tell": 2}, "mean_difference": 0.0827, "mean_absolute_difference_as_percent_of_the_mean_size": 3.4, "mean_absolute_difference_in_changes_between_members_as_percent_of_their_mean_size": 9.5}, "rev-vdW-DF2 against r²SCAN+rVV10": {"on_each_member's_sign": {"agree": 11, "disagree": 0}, "on_each_pair's_order": {"agree": 53, "disagree": 0, "too_close_to_tell": 2}, "mean_difference": -0.43, "mean_absolute_difference_as_percent_of_the_mean_size": 14.9, "mean_absolute_difference_in_changes_between_members_as_percent_of_their_mean_size": 9.1}, "ωB97M-V against r²SCAN+rVV10": {"on_each_member's_sign": {"agree": 11, "disagree": 0}, "on_each_pair's_order": {"agree": 52, "disagree": 0, "too_close_to_tell": 3}, "mean_difference": 0.113, "mean_absolute_difference_as_percent_of_the_mean_size": 4.4, "mean_absolute_difference_in_changes_between_members_as_percent_of_their_mean_size": 10.8}, "RPBE against r²SCAN+rVV10": {"on_each_member's_sign": {"agree": 11, "disagree": 0}, "on_each_pair's_order": {"agree": 49, "disagree": 2, "too_close_to_tell": 4}, "mean_difference": -1.49, "mean_absolute_difference_as_percent_of_the_mean_size": 52.0, "mean_absolute_difference_in_changes_between_members_as_percent_of_their_mean_size": 14.9}}}]}